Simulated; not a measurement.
{"formula": "Y3ZrNi8", "space_group": "R3m", "property": "relaxed structure and formation energy", "method": {"name": "r²SCAN", "program": "dft", "known_error": "On alloys and other crystals with few anions or none in our tests, it missed measured formation enthalpies by 0.05 eV per atom and volumes by 1.5% on average. Its competing phases and elements may have used any of our builds. Put on one zero, their energies agreed within 0.13 meV per atom in nine of ten, but about one magnetic run in fifty ended in another state."}, "notes": ["A learned potential took the relaxation's first steps, and DFT finished it. No distortion of lower symmetry was looked for, except any that an order of spins or orbitals brings, so the crystal may be unstable against one.", "The hull is built from a list of measured and predicted phases of these elements, in the same method. Most of those were relaxed by a learned potential and then loosely by DFT, which in a few left the potential's cell as it was.", "In our tests the cohesive energies of 22 transition metals missed by 0.4 eV per atom on average, and a compound carries its elements' errors in proportion.", "The states at the Fermi level are averaged over about 0.1 eV.", "A label such as Y1 counts that element's sites, in the structure's order.", "The formation energy is relative to hcp Y (ferromagnetic in r²SCAN, unlike the real metal; the moments lower that metal by about 40 meV per Y atom), ω-Zr (lower in r²SCAN than its usual form) and ferromagnetic fcc Ni.", "Our list of phases has no other structure of this formula, so none was compared."], "structure": {"cell": {"a": 4.995, "c": 24.504}, "sites": [["Y", "3a", 0, 0, 0], ["Y", "3a", 0, 0, 0.1256], ["Y", "3a", 0, 0, 0.5009], ["Zr", "3a", 0, 0, 0.6249], ["Ni", "3a", 0, 0, 0.3128], ["Ni", "3a", 0, 0, 0.8127], ["Ni", "9b", 0.1656, 0.8344, 0.8982], ["Ni", "9b", 0.1681, 0.8319, 0.3942]], "relaxed_in": "r²SCAN", "before_relaxation": {"source": "a calculated one from the Alexandria database", "space_group": "R3m", "cell": {"a": 5.043, "c": 24.76}, "sites": [["Y", "3a", 0, 0, 0], ["Y", "3a", 0, 0, 0.1256], ["Y", "3a", 0, 0, 0.5013], ["Zr", "3a", 0, 0, 0.6253], ["Ni", "3a", 0, 0, 0.3131], ["Ni", "3a", 0, 0, 0.813], ["Ni", "9b", 0.1657, 0.8343, 0.8983], ["Ni", "9b", 0.168, 0.832, 0.3945]]}}, "values": {"formation_energy_eV_per_atom": -0.357, "energy_above_hull_meV_per_atom": 38, "cohesive_energy_eV_per_atom": 4.96, "band_gap_eV": 0.0, "states_at_fermi_level_per_eV_per_atom": 0.54, "unenhanced_sommerfeld_coefficient_mJ_per_K2_per_mol_of_atoms": 1.28, "density_g_per_cm3": 7.79, "volume_Å3_per_atom": 14.71, "magnetic_order": "none", "dimensions_of_bonding": 3, "is_polar": true, "nearest_neighbours_Å": {"Ni–Ni": 2.46, "Y–Ni": 2.88, "Zr–Ni": 2.89}, "neighbours": {"Y1": "12 Ni (3 at 2.88, 6 at 2.91 and 3 at 2.93 Å), 3 Zr at 3.06 Å and 1 Y at 3.08 Å", "Y2": "12 Ni (3 at 2.93, 6 at 2.96 and 3 at 2.97 Å) and 4 Y (3 at 3.06 and 1 at 3.08 Å)", "Y3": "12 Ni (3 at 2.93, 6 at 2.95 and 3 at 2.99 Å), 1 Zr at 3.04 Å and 3 Y at 3.06 Å", "Zr": "12 Ni (3 at 2.89, 6 at 2.90 and 3 at 2.93 Å) and 4 Y (1 at 3.04 and 3 at 3.06 Å)", "Ni1": "6 Ni (3 at 2.46 and 3 at 2.47 Å), 3 Y at 2.93 Å and 3 Zr at 2.93 Å [icosahedron]", "Ni2": "6 Ni (3 at 2.53 and 3 at 2.54 Å) and 6 Y at 2.93 Å [icosahedron]", "Ni3": "6 Ni at 2.46 to 2.54 Å, 4 Y (1 at 2.88, 2 at 2.95 and 1 at 2.97 Å) and 2 Zr at 2.90 Å [icosahedron]", "Ni4": "6 Ni at 2.47 to 2.53 Å, 1 Zr at 2.89 Å and 5 Y (2 at 2.91, 2 at 2.96 and 1 at 2.99 Å) [icosahedron]"}, "lowest_mixture_of_other_formulas": [{"formula": "Y15Ni32", "space_group": "F-43m", "share_of_atoms": 0.461, "formation_energy_eV_per_atom": -0.371, "structure_is_from": "the Materials Project"}, {"formula": "ZrNi3", "space_group": "P6_3/mmc", "share_of_atoms": 0.333, "formation_energy_eV_per_atom": -0.441, "structure_is_from": "the Materials Project"}, {"formula": "YNi", "space_group": "Pnma", "share_of_atoms": 0.206, "formation_energy_eV_per_atom": -0.374, "structure_is_from": "the Materials Project"}], "energy_above_that_mixture_meV_per_atom": 38}, "notes_on_the_results": {"notes": ["No lower state came from starting with parallel spins."]}, "run_times": {"relaxation_and_ground_state": ["The learned potential PET-OMat, first guess at the structure, which DFT may not use (12 atoms): 11 s on 4 vCPUs (AMD EPYC).", "r²SCAN single point, 5 runs (12 atoms): from 13 s (196 k-points, light settings) to 31 s (500 k-points) on 4 vCPUs (AMD EPYC), summing to 1.8 min.", "r²SCAN relaxation (12 atoms, 256 k-points, 5 steps): 15 s on 16 vCPUs (AMD EPYC).", "r²SCAN single point with band energies (12 atoms, 256 k-points, bands at 150 k-points): 14 s on 16 vCPUs (AMD EPYC).", "Together these used 16 vCPU-minutes."]}}